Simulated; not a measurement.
{"formula": "Ag2HgSiO4", "space_group": "Fmm2", "property": "dielectric response", "method": {"name": "r²SCAN perturbation theory, at 0 K", "program": "dft", "known_error": "In our tests against measurements, in r²SCAN, electronic permittivities were typically 5% off (81 crystals)."}, "notes": ["The remaining notes are on the crystal's structure and ground state.", "r²SCAN puts Cu's and Ag's filled d levels too high, so such a compound's gap is typically 0.8 to 1.5 eV too narrow, and can close."], "caution": "Some of these results are doubtful; see the notes after them.", "values": {"static_permittivity": null, "electronic_permittivity": null, "ionic_permittivity": null, "refractive_index": null, "principal_refractive_indices": null, "birefringence": null, "reflectance_below_the_gap": null, "electronic_polarisability_Å3_per_formula_unit": null, "static_permittivity_tensor": null, "electronic_permittivity_tensor": null, "born_charges_e": null, "infrared_active_frequencies_cm-1": null, "permittivity_that_each_adds": null, "other_optical_frequencies_cm-1": null, "highest_polar_longitudinal_frequency_cm-1": null}, "structure": {"cell": {"a": 6.554, "b": 6.69, "c": 10.486}, "sites": [["Ag", "8b", 0.25, 0.25, 0], ["Hg", "4a", 0, 0, 0.2172], ["Si", "4a", 0, 0, 0.7628], ["O", "8c", 0, 0.1924, 0.6644], ["O", "8d", 0.2049, 0, 0.8502]], "relaxed_in": "r²SCAN", "starting_structure": "a calculated one from the Alexandria database"}, "ground_state": {"method": "r²SCAN", "program": "dft", "energy_above_hull_meV_per_atom": 81, "magnetic_order": "none"}, "notes_on_the_results": {"notes": ["The numbers that follow are only as calculated, and are too unsure to count as results. In r²SCAN the gap is only 0.09 eV, under our limit of 0.1 eV, below which the response to a field may not be converged.", "Electronic permittivity ε∞, with the ions held: 4.91 along a, 5.80 along b and 4.86 along c, with a mean of 5.19. Well below the gap and above the vibrations, the mean gives a refractive index of 2.278, and the birefringence is 0.204. The least direct gap is only 0.40 eV in r²SCAN, whose gaps are usually too narrow, so the electronic permittivity and the figures that grow with it may be too large. In our tests r²SCAN's ε∞ was 7% above measurement in GaAs, but 29% in Cu₂O, whose band edge has d states.", "Born charges in e, as means over directions: Ag +1.34 (principal values +1.12, +1.27 and +1.63), Hg +2.44 (principal values +1.83, +2.39 and +3.09), Si +3.08 (principal values +2.58, +3.15 and +3.51), O1 −2.08 (principal values −3.05, −1.66 and −1.53), O2 −2.02 (principal values −2.45, −1.89 and −1.73). For a shift and a field along c they are +1.63, +1.83, +2.58, −1.86 and −1.97.", "The static permittivity is too unsure to count as a result. A polar vibration, at 14i cm⁻¹, is too near zero to tell whether the crystal would distort, since for such a vibration a real frequency under 20 cm⁻¹ can't be told from an imaginary one. From the electrons and the real vibrations alone, the static permittivity would be 26.7 along a, 14.9 along b and 13.0 along c, with a mean of 18.2.", "Optical vibrations at Γ, without the longitudinal shift, run from 14i to 892 cm⁻¹, and number 21. The lowest optical vibration's kinetic energy is 61% Ag and 33% Hg, and the highest one's 56% O and 44% Si. With the field that a long polar wave brings, the highest frequency in any direction is 935 cm⁻¹.", "Spin–orbit coupling closes the gap in r²SCAN, so these values, which leave it out, may be far off.", "The remaining notes are on the crystal's structure and ground state.", "Spin–orbit coupling takes the ground state's density of states at the Fermi level from 0.00 to 0.03 per eV per atom."]}, "run_times": {"this_property": ["r²SCAN DFPT Γ-point phonons, permittivity and Born charges with their ground state (8 atoms, 360 k-points, further k-points of its own for the field's response): 8.4 min on 4 vCPUs (Intel Xeon 6975P-C).", "r²SCAN DFPT Γ-point phonons with their ground state (8 atoms, 1,536 k-points): 70 s on 16 vCPUs (AMD EPYC).", "Together these used 52 vCPU-minutes."]}}